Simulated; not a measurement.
{"formula": "LiSbTeO6", "space_group": "P-31c", "property": "relaxed structure and formation energy", "method": {"name": "r²SCAN", "program": "our DFT code", "known_error": "On oxides and halides in our tests, it missed measured formation enthalpies by 0.07 eV per atom and volumes by 1% on average. Its competing phases and elements may have used any of our builds. Put on one zero, their energies agreed within 0.13 meV per atom in nine of ten, but about one magnetic run in fifty ended in another state."}, "notes": ["A learned potential took the relaxation's first steps, and DFT finished it. No distortion of lower symmetry was looked for, except any that an order of spins or orbitals brings, so the crystal may be unstable against one.", "The values with spin–orbit coupling rest on a further run, with no atom moved. All the others leave it out. In our tests on six compounds, our DFT code and VASP differed by 0.01 eV per atom on average in the coupling's effect on the formation energy.", "The hull is built from a list of measured and predicted phases of these elements, in the same method. Most of those were relaxed by a learned potential and then loosely by DFT, which in a few left the potential's cell as it was.", "The formation energy is relative to bcc Li, rhombohedral Sb, trigonal Te and O₂ molecules.", "Our list of phases has no other structure of this formula, so none was compared.", "The gap in r²SCAN is typically 20 to 30% too narrow, by our tests."], "structure": {"cell": {"a": 5.179, "c": 9.464}, "sites": [["Li", "2b", 0, 0, 0], ["Sb", "2c", "1/3", "2/3", 0.25], ["Te", "2d", "2/3", "1/3", 0.25], ["O", "12i", 0.0086, 0.3693, 0.637]], "relaxed_in": "r²SCAN", "before_relaxation": {"source": "a calculated one from the Alexandria database", "space_group": "P-31c", "cell": {"a": 5.243, "c": 9.696}, "sites": [["Li", "2b", 0, 0, 0], ["Sb", "2c", "1/3", "2/3", 0.25], ["Te", "2d", "2/3", "1/3", 0.25], ["O", "12i", 0.0084, 0.3703, 0.6374]]}}, "values": {"formation_energy_eV_per_atom": -1.447, "energy_above_hull_meV_per_atom": 0, "cohesive_energy_eV_per_atom": 4.05, "band_gap_eV": 3.17, "gap_is_direct": false, "least_direct_gap_eV": 3.37, "density_g_per_cm3": 5.32, "volume_Å3_per_atom": 12.21, "magnetic_order": "none", "formation_energy_with_spin_orbit_eV_per_atom": -1.435, "band_gap_with_spin_orbit_eV": 3.18, "least_direct_gap_with_spin_orbit_eV": 3.37, "dimensions_of_bonding": 3, "is_polar": false, "nearest_neighbours_Å": {"Te–O": 1.94, "Sb–O": 2.0, "Li–O": 2.29}, "neighbours": {"Li": "6 O at 2.29 Å [LiO₆ octahedron]", "Sb": "6 O at 2.00 Å [SbO₆ octahedron, angles 80 to 94°]", "Te": "6 O at 1.94 Å [TeO₆ octahedron, angles 83 to 93°]", "O": "1 Te at 1.94 Å, 1 Sb at 2.00 Å (Te–O–Sb 99°) and 1 Li at 2.29 Å"}, "shortest_distances_of_other_pairs_Å": {"Li–Sb": 3.81}, "lowest_mixture_of_other_formulas": [{"formula": "LiSb3O8", "space_group": "P2_1/c", "share_of_atoms": 0.444, "formation_energy_eV_per_atom": -1.656, "structure_is_from": "the Materials Project"}, {"formula": "TeO3", "space_group": "R-3c", "share_of_atoms": 0.296, "formation_energy_eV_per_atom": -0.932, "structure_is_from": "the Materials Project"}, {"formula": "Li2TeO4", "space_group": "P4_122", "share_of_atoms": 0.259, "formation_energy_eV_per_atom": -1.68, "structure_is_from": "the Materials Project"}], "energy_above_that_mixture_meV_per_atom": 0}, "notes_on_the_results": {"notes": ["Through its 6 O, Li shares corners with 6 Sb and 6 Te. Through its 6 O, Sb shares edges with 3 Te, and corners with 6 Li. Through its 6 O, Te shares edges with 3 Sb, and corners with 6 Li.", "The relaxed crystal is itself among the listed phases, one from Alexandria.", "No moments survive from a start with parallel spins.", "The band gap is indirect, from a point near k = (0.66, −0.33, 0.41) to Γ. The least direct gap lies at Γ. Here k is in the reciprocal axes of the conventional cell."]}, "run_times": {"relaxation_and_ground_state": ["The learned potential PET-MAD, first guess at the structure, which DFT may not use (18 atoms): 13 s on 4 vCPUs (AMD EPYC).", "Our DFT code, r²SCAN single point, 3 runs (18 atoms): from 7 s (48 k-points, spin-polarised) to 9 s (196 k-points) on 4 vCPUs, summing to 23 s.", "Our DFT code, r²SCAN relaxation (18 atoms, 48 k-points, 6 steps): 16 s on 4 vCPUs (Intel Xeon Platinum 8375C).", "Our DFT code, r²SCAN single point with band energies, 3 runs (18 atoms, 48 k-points): from 6 s (bands at 15 k-points) to 9 s (bands at 52 k-points) on 4 vCPUs, summing to 23 s.", "Our DFT code, r²SCAN+SOC single point with band energies (18 atoms, 48 k-points, bands at 11 k-points): 24 s on 4 vCPUs (AMD EPYC).", "Together these used 6.6 vCPU-minutes."]}}